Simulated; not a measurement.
{"material": "V₃Pt on c-BN(110)", "family": "contacts to nitride semiconductors", "design": {"semiconductor": "c-BN", "face": "(110)", "contact": "V3Pt"}, "name": "V₃Pt on c-BN(110)", "semiconductor": "c-BN", "semiconductor_face": "(110)", "contact": "V3Pt", "contact_structure": "relaxed from COD 1538794", "contact_space_group": "Pm-3n", "spin": "none, so any magnetic order is left out", "terminating_element": null, "segregated_element": null, "method": "Periodic cells of alternating semiconductor and contact, each with two interfaces and its own orientation of the contact, which takes the strain. The learned potential PET-MAD chose each cell's endings and arrangement. Our DFT code then relaxed all but the semiconductor's middle in r²SCAN (PAW, 480 eV). A barrier joins r²SCAN's Fermi level to the bulk's HSE06 band edges through the electrostatic potential in that middle, with spin–orbit coupling in the valence edge. It and the interface energy are means of the cell's two interfaces. The interface energy is against the bulk semiconductor and the strained contact, whose strain energy is the learned potential's, at the chemical potentials given, which are in the middle of any range that is left free, and against the pure element for any added atoms. That with no reservoir has each cell at the potentials that favour it least, of those that the two crystals allow. A relaxation has settled once its forces are under 0.12 eV/Å and the next step promises under 0.03 eV, or once they are under 0.35 eV/Å and two steps have gained under 0.03 eV.", "check_against_measurements": {"summary": "This method failed its comparison with measurements on such contacts. Against published electron barriers of 13 contacts on GaN and AlN, it was 1.16 eV off (root mean square), though studies of n-type and p-type layers differ by more than that among themselves. Within one study, the difference between two contacts was 1.00 eV off, which is worse than the 0.42 eV of predicting none. AlGaN₂, BN, most compounds and interface energies are unchecked. That comparison came before the search was made to favour stoichiometric faces, and a rerun of most of its cases was still worse than predicting none. The calculated gaps of GaN and AlN are 3.15 and 5.61 eV, against a measured 3.43 (Liu et al., MRS Proceedings) and 6.02 (Physical Review B 82, 075208, 2010). So these values are this method's, and aren't known to be a real contact's.", "properties": {}}, "notes": ["with one cell, the barrier is that of the arrangement found, and another search could give a different one", "every interface is clean and at 0 K; the search lets the outer 3 to 4 Å of each crystal mix, which for a reactive metal can take up most or all of the contact, as that may be only 11 Å thick", "the search is short and can miss the lowest arrangement, and the barriers have no image lowering or band bending", "the k-mesh is shifted to leave out the zone's centre, so states at a band's very edge aren't sampled; a negative barrier means that the Fermi level lies in the band, and its size is rough", "VASP supplied the band edges' small steps from the k-mesh to the true extrema, and the spin–orbit shift", "in choosing the cells, any more or less N than a stoichiometric face has was priced at whichever end of the semiconductor's range of chemical potentials favours it least"], "electron_barrier_eV": 2.93, "hole_barrier_eV": 2.85, "hse06_band_gap_eV": 5.78, "interface_energy_J_per_m2": 3.55, "interface_energy_with_no_reservoir_J_per_m2": 3.97, "values_are": "means over the cells", "cells_without_a_result": 0, "barrier_standard_error_eV": 0.28, "barrier_standard_error_is": "from the difference between a cell's two interfaces", "chemical_potentials_against_the_elements_eV": {"B": -1.32, "N": -1.32, "V": -0.32, "Pt": -0.97}, "cells": [{"contact_face": "(110)", "contact_strains_percent": [6.8, 6.8], "area_angstrom2": 36.9, "formula": "B60N60Pt8V30", "electron_barrier_eV": 2.93, "hole_barrier_eV": 2.85, "interface_energy_J_per_m2": 3.55, "rough_electron_barriers_at_the_semiconductors_upper_and_lower_faces_from_the_field_in_its_middle_eV": [2.65, 3.21], "k_mesh": [6, 4, 1], "largest_force_eV_per_angstrom": 0.343, "relaxation_settled": true, "thickest_mixed_layer_angstrom": 0.0, "contact_atoms": 38, "contact_atoms_over_3.6_angstrom_from_the_semiconductors": 26, "structure_from_the_learned_potential": {"lattice_angstrom": [[5.11, 0.0, 0.0], [0.0, 7.227, 0.0], [-1.302, -0.955, 34.298]], "species": ["V", "V", "V", "V", "Pt", "Pt", "V", "V", "V", "V", "N", "N", "B", "B", "N", "N", "B", "B", "B", "B", "N", "N", "N", "N", "B", "B", "N", "N", "B", "N", "B", "B", "N", "B", "B", "B", "N", "N", "N", "N", "B", "B", "B", "B", "N", "N", "B", "B", "N", "N", "N", "N", "N", "N", "B", "B", "B", "B", "N", "N", "N", "N", "B", "B", "B", "B", "N", "N", "N", "N", "B", "B", "B", "B", "N", "N", "N", "N", "B", "B", "B", "B", "N", "N", "N", "N", "B", "B", "B", "B", "N", "N", "N", "N", "B", "B", "B", "B", "N", "B", "B", "N", "B", "B", "N", "N", "B", "B", "N", "N", "N", "N", "B", "B", "N", "N", "B", "B", "B", "B", "N", "N", "B", "B", "N", "N", "N", "N", "B", "B", "V", "V", "V", "V", "V", "V", "V", "V", "Pt", "Pt", "V", "V", "V", "V", "V", "V", "Pt", "Pt", "V", "V", "V", "V", "V", "V", "Pt", "Pt", "V", "V"], "cartesian_positions_angstrom": [[1.305, 3.168, -13.926], [3.854, 3.168, -13.928], [0.023, 0.43, -13.244], [2.573, 5.832, -13.108], [2.576, 1.445, -12.415], [0.02, 4.849, -12.369], [0.021, 2.113, -11.498], [2.578, 4.087, -11.432], [3.858, 6.843, -11.125], [1.282, 6.844, -11.123], [2.57, 2.706, -9.592], [0.013, 2.651, -9.557], [3.839, 1.855, -9.548], [1.301, 1.858, -9.547], [0.013, 6.282, -9.516], [2.566, 6.323, -9.505], [1.303, 5.455, -9.465], [3.832, 5.455, -9.471], [0.01, 3.592, -8.324], [2.564, 3.583, -8.313], [1.29, 4.479, -8.313], [3.837, 4.479, -8.317], [3.844, 0.889, -8.299], [1.291, 0.892, -8.302], [0.013, 0.004, -8.275], [2.568, 0.017, -8.246], [2.565, 2.702, -7.026], [5.116, 2.708, -7.023], [1.286, 1.806, -7.004], [0.008, 6.321, -7.015], [1.283, 5.417, -7.002], [3.842, 1.806, -7.009], [2.564, 6.311, -7.003], [3.846, 5.413, -6.999], [0.011, 3.609, -5.742], [2.562, 3.607, -5.747], [1.285, 4.512, -5.745], [1.281, 0.898, -5.74], [3.841, 4.506, -5.743], [3.837, 0.897, -5.748], [0.006, -0.003, -5.733], [2.559, 0.001, -5.733], [3.839, 1.804, -4.471], [1.284, 5.419, -4.462], [0.005, 2.707, -4.472], [2.561, 2.707, -4.474], [1.284, 1.806, -4.468], [3.832, 5.418, -4.464], [5.112, 6.314, -4.467], [2.557, 6.322, -4.47], [3.832, 4.517, -3.194], [3.832, 0.903, -3.194], [1.278, 4.517, -3.194], [1.278, 0.903, -3.194], [0.0, 0.0, -3.194], [0.0, 3.613, -3.194], [2.555, 0.0, -3.194], [2.555, 3.613, -3.194], [0.0, 6.323, -1.916], [0.0, 2.71, -1.916], [2.555, 6.323, -1.916], [2.555, 2.71, -1.916], [1.278, 1.807, -1.916], [1.278, 5.42, -1.916], [3.832, 1.807, -1.916], [3.832, 5.42, -1.916], [1.278, 0.903, -0.639], [1.278, 4.517, -0.639], [3.832, 0.903, -0.639], [3.832, 4.517, -0.639], [2.555, 3.613, -0.639], [2.555, 7.227, -0.639], [5.11, 3.613, -0.639], [5.11, 7.227, -0.639], [2.555, 2.71, 0.639], [2.555, 6.323, 0.639], [0.0, 2.71, 0.639], [0.0, 6.323, 0.639], [3.832, 5.42, 0.639], [3.832, 1.807, 0.639], [1.278, 5.42, 0.639], [1.278, 1.807, 0.639], [3.832, 4.517, 1.916], [3.832, 0.903, 1.916], [1.278, 4.517, 1.916], [1.278, 0.903, 1.916], [0.0, 0.0, 1.916], [0.0, 3.613, 1.916], [2.555, 0.0, 1.916], [2.555, 3.613, 1.916], [0.0, 6.323, 3.194], [0.0, 2.71, 3.194], [2.555, 6.323, 3.194], [2.555, 2.71, 3.194], [1.278, 1.807, 3.194], [1.278, 5.42, 3.194], [3.832, 1.807, 3.194], [3.832, 5.42, 3.194], [1.276, 0.895, 4.471], [0.001, -0.01, 4.466], [2.555, 3.618, 4.458], [3.833, 0.894, 4.463], [5.111, 3.62, 4.46], [2.556, -0.01, 4.465], [1.278, 4.51, 4.482], [3.83, 4.509, 4.476], [1.28, 1.821, 5.709], [3.834, 1.818, 5.708], [2.553, 2.724, 5.738], [0.004, 2.723, 5.738], [5.11, 6.299, 5.754], [2.552, 6.3, 5.759], [3.833, 5.404, 5.754], [1.276, 5.411, 5.75], [1.278, 0.887, 6.959], [3.829, 0.885, 6.96], [0.002, -0.006, 7.005], [2.552, -0.002, 7.004], [2.552, 3.617, 7.012], [0.005, 3.611, 7.014], [1.276, 4.503, 7.069], [3.836, 4.496, 7.086], [1.272, 1.77, 8.195], [3.836, 1.753, 8.193], [0.017, 2.626, 8.296], [2.536, 2.618, 8.289], [0.005, 6.364, 8.34], [2.542, 6.37, 8.338], [3.828, 5.532, 8.332], [1.276, 5.488, 8.348], [3.831, 3.564, 9.626], [5.073, 0.923, 9.833], [2.59, 0.93, 9.834], [1.277, 3.374, 9.927], [2.565, 5.692, 10.384], [5.107, 5.688, 10.389], [3.826, 2.933, 11.654], [1.275, 1.467, 11.814], [3.834, 0.26, 12.181], [1.271, 4.118, 12.349], [3.83, 4.971, 13.091], [1.275, 6.665, 13.077], [2.546, 2.179, 13.921], [0.009, 2.177, 13.924], [1.272, 4.968, 14.76], [3.826, 6.687, 14.69], [3.828, 4.033, 15.514], [1.274, 0.378, 15.51], [1.271, 3.084, 16.294], [3.832, 1.323, 16.263], [2.555, 5.815, 17.14], [-0.002, 5.814, 17.14], [1.272, 1.3, 17.945], [3.829, 3.095, 17.952], [3.827, 0.42, 18.692], [1.275, 3.989, 18.719], [1.27, 6.726, 19.524], [3.831, 4.863, 19.52]]}, "structure_relaxed_in_r2scan": {"lattice_angstrom": [[5.11, 0.0, 0.0], [0.0, 7.227, 0.0], [-1.324, -1.015, 34.269]], "species": ["V", "V", "V", "V", "Pt", "Pt", "V", "V", "V", "V", "N", "N", "B", "B", "N", "N", "B", "B", "B", "B", "N", "N", "N", "N", "B", "B", "N", "N", "B", "N", "B", "B", "N", "B", "B", "B", "N", "N", "N", "N", "B", "B", "B", "B", "N", "N", "B", "B", "N", "N", "N", "N", "N", "N", "B", "B", "B", "B", "N", "N", "N", "N", "B", "B", "B", "B", "N", "N", "N", "N", "B", "B", "B", "B", "N", "N", "N", "N", "B", "B", "B", "B", "N", "N", "N", "N", "B", "B", "B", "B", "N", "N", "N", "N", "B", "B", "B", "B", "N", "B", "B", "N", "B", "B", "N", "N", "B", "B", "N", "N", "N", "N", "B", "B", "N", "N", "B", "B", "B", "B", "N", "N", "B", "B", "N", "N", "N", "N", "B", "B", "V", "V", "V", "V", "V", "V", "V", "V", "Pt", "Pt", "V", "V", "V", "V", "V", "V", "Pt", "Pt", "V", "V", "V", "V", "V", "V", "Pt", "Pt", "V", "V"], "cartesian_positions_angstrom": [[1.337, 3.228, -13.921], [3.881, 3.241, -13.922], [0.054, 0.397, -13.205], [2.6, 5.85, -13.082], [2.611, 1.491, -12.436], [0.062, 4.829, -12.298], [0.036, 2.126, -11.494], [2.604, 4.115, -11.447], [3.84, 6.89, -11.126], [1.285, 6.937, -11.117], [2.556, 2.738, -9.58], [-0.0, 2.68, -9.556], [3.827, 1.889, -9.552], [1.284, 1.884, -9.553], [0.002, 6.308, -9.531], [2.553, 6.348, -9.513], [1.287, 5.455, -9.498], [3.818, 5.446, -9.505], [0.003, 3.621, -8.337], [2.557, 3.608, -8.324], [1.282, 4.506, -8.318], [3.833, 4.504, -8.316], [3.827, 0.905, -8.318], [1.281, 0.906, -8.316], [-0.001, 0.017, -8.302], [2.553, 0.028, -8.278], [2.555, 2.715, -7.025], [5.11, 2.717, -7.031], [1.277, 1.818, -7.029], [-0.002, 6.327, -7.02], [1.277, 5.43, -7.017], [3.833, 1.818, -7.029], [2.557, 6.328, -7.011], [3.832, 5.425, -7.018], [-0.004, 3.611, -5.754], [2.555, 3.61, -5.752], [1.274, 4.509, -5.755], [1.276, 0.907, -5.749], [3.832, 4.514, -5.75], [3.834, 0.901, -5.752], [0.002, -0.003, -5.744], [2.552, -0.002, -5.738], [3.831, 1.804, -4.474], [1.278, 5.418, -4.475], [-0.004, 2.712, -4.474], [2.554, 2.712, -4.469], [1.275, 1.808, -4.472], [3.831, 5.42, -4.472], [5.11, 6.321, -4.466], [2.554, 6.323, -4.462], [3.832, 4.517, -3.194], [3.832, 0.903, -3.194], [1.278, 4.517, -3.194], [1.278, 0.903, -3.194], [0.0, 0.0, -3.194], [0.0, 3.613, -3.194], [2.555, 0.0, -3.194], [2.555, 3.613, -3.194], [0.0, 6.323, -1.916], [0.0, 2.71, -1.916], [2.555, 6.323, -1.916], [2.555, 2.71, -1.916], [1.278, 1.807, -1.916], [1.278, 5.42, -1.916], [3.832, 1.807, -1.916], [3.832, 5.42, -1.916], [1.278, 0.903, -0.639], [1.278, 4.517, -0.639], [3.832, 0.903, -0.639], [3.832, 4.517, -0.639], [2.555, 3.613, -0.639], [2.555, 7.227, -0.639], [5.11, 3.613, -0.639], [5.11, 7.227, -0.639], [2.555, 2.71, 0.639], [2.555, 6.323, 0.639], [0.0, 2.71, 0.639], [0.0, 6.323, 0.639], [3.832, 5.42, 0.639], [3.832, 1.807, 0.639], [1.278, 5.42, 0.639], [1.278, 1.807, 0.639], [3.832, 4.517, 1.916], [3.832, 0.903, 1.916], [1.278, 4.517, 1.916], [1.278, 0.903, 1.916], [0.0, 0.0, 1.916], [0.0, 3.613, 1.916], [2.555, 0.0, 1.916], [2.555, 3.613, 1.916], [0.0, 6.323, 3.194], [0.0, 2.71, 3.194], [2.555, 6.323, 3.194], [2.555, 2.71, 3.194], [1.278, 1.807, 3.194], [1.278, 5.42, 3.194], [3.832, 1.807, 3.194], [3.832, 5.42, 3.194], [1.277, 0.91, 4.467], [0.006, -0.005, 4.472], [2.557, 3.618, 4.47], [3.836, 0.9, 4.461], [5.109, 3.622, 4.467], [2.552, -0.001, 4.469], [1.28, 4.522, 4.483], [3.831, 4.525, 4.48], [1.277, 1.81, 5.728], [3.832, 1.807, 5.721], [2.554, 2.715, 5.747], [0.0, 2.717, 5.743], [5.113, 6.312, 5.765], [2.552, 6.314, 5.762], [3.833, 5.421, 5.768], [1.278, 5.417, 5.769], [1.28, 0.89, 6.974], [3.833, 0.887, 6.976], [0.006, 0.002, 7.035], [2.552, -0.0, 7.035], [2.546, 3.626, 7.035], [0.004, 3.624, 7.034], [1.274, 4.517, 7.081], [3.831, 4.513, 7.083], [1.279, 1.786, 8.195], [3.833, 1.774, 8.193], [0.01, 2.64, 8.298], [2.548, 2.641, 8.298], [0.009, 6.39, 8.355], [2.548, 6.391, 8.356], [3.833, 5.54, 8.368], [1.278, 5.509, 8.368], [3.834, 3.543, 9.692], [5.086, 0.994, 9.838], [2.581, 0.994, 9.839], [1.279, 3.405, 9.977], [2.563, 5.73, 10.379], [5.104, 5.729, 10.379], [3.829, 2.879, 11.713], [1.277, 1.433, 11.818], [3.832, 0.245, 12.192], [1.277, 4.098, 12.38], [3.831, 4.986, 13.094], [1.277, 6.595, 13.094], [2.536, 2.177, 13.918], [0.02, 2.178, 13.919], [1.275, 4.943, 14.802], [3.831, 6.699, 14.702], [3.832, 3.999, 15.497], [1.278, 0.382, 15.52], [1.276, 3.079, 16.302], [3.833, 1.298, 16.291], [2.561, 5.794, 17.135], [-0.004, 5.797, 17.135], [1.275, 1.296, 17.951], [3.834, 3.058, 17.959], [3.828, 0.395, 18.705], [1.278, 3.977, 18.708], [1.274, 6.696, 19.501], [3.833, 4.829, 19.479]]}}], "notes_on_the_results": {"notes": ["the search could add or remove atoms at the chemical potentials given, as if from a reservoir, and the interface energy includes what that gained; had the two crystals been their only source, with pure elements left over, the same cells would give 3.97 J/m², or less if those elements reacted in turn"]}, "run_times": ["structure search with the learned potential PET-MAD (158 atoms): 1,161 s on 16 vCPUs (AMD EPYC).", "r²SCAN relaxation in our DFT code (158 atoms): 421 s on 16 vCPUs (Intel Xeon).", "r²SCAN single point in our DFT code (158 atoms): 956 s on 16 vCPUs (Intel Xeon)."]}